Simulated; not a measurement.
{"formula": "ZrF", "space_group": "R-3m", "property": "orbital make-up of the electronic states", "method": {"name": "r²SCAN+rVV10, with Löwdin's projections of the states", "program": "our DFT code", "known_error": "In our tests on 61 crystals, our DFT code and VASP agreed within 0.05 eV on a centre and 1 point on a share nine times in ten, but another choice of orbitals often changes a share by 10 to 60% of itself, and typically moves a centre by 0.1 eV, or by 0.3 for an early metal's d and 0.7 for a metal's p."}, "notes": ["Our DFT code projects the states on free atoms' orbitals, made orthogonal by Löwdin's method, and our own script averages over energy, so counts and shares are approximate.", "A shell's centre is the mean energy of the middle 80% of its filled states, over all its element's atoms, and its marks are the means around their 10% and 90% points. Its count includes its share of the bonds, so a formally empty shell has one too.", "What a shell has below the lowest energy that is counted, as in the 2s bands of N, O and F, is left out, so its count can be short.", "Energies are from the Fermi level, and states are counted down to −12 eV. A shell may have gaps between its marks, so its centre is a mean and needn't be a level. Weight in a distant band can pull a mark far out, and the centre too.", "Densities of states are of both spins, and are converged to about 5%, except beside narrow peaks and in dips. Those at the Fermi level are averaged over about 0.1 eV, so beside a steep edge they take in its tail.", "The rest of the states lies in shells that aren't named, such as most elements' outer s, or in no orbital, as between the atoms. Most metals' empty p shells aren't projected on, so their neighbours' counts and shares take in part of that weight."], "structure": {"cell": {"a": 3.263, "c": 21.274}, "sites": [["Zr", "6c", 0, 0, 0.1107], ["F", "6c", 0, 0, 0.3842]], "relaxed_in": "r²SCAN+rVV10", "starting_structure": "a calculated one from the Alexandria database"}, "values": {"filled_shells": {"Zr 4d": {"electrons_per_atom": 2.7, "centre_eV": -2.44, "lower_mark_eV": -7.8, "upper_mark_eV": -1.2}, "F 2p": {"electrons_per_atom": 5.6, "centre_eV": -8.43, "lower_mark_eV": -9.1, "upper_mark_eV": -7.9}}, "states_at_the_fermi_level_per_eV_per_atom": 0.21, "mean_states_per_eV_per_atom_in_ranges_from_the_fermi_level": {"−1.5 to 0 eV": 0.12, "−0.3 to 0 eV": 0.098, "0 to 0.3 eV": 0.36, "0 to 1.5 eV": 0.77}, "shares_at_the_fermi_level_percent": {"Zr 4d": 96, "F 2p": 2, "the rest": 1}, "states_at_the_fermi_level_per_eV_per_atom_of_its_element": {"Zr 4d": 0.41, "F 2p": 0.01}}, "ground_state": {"method": "r²SCAN+rVV10", "program": "our DFT code", "energy_above_hull_meV_per_atom": 64, "magnetic_order": "none"}, "notes_on_the_results": {"notes": ["Within 1.5 eV of the Fermi level the density of states, per eV and atom and averaged over about 0.1 eV, is highest (1.70) at +1.10 eV. It stays above half of that from +0.88 to +1.23 eV. Within 1.5 eV of the Fermi level it is lowest (0.062) at −0.25 eV.", "The remaining notes are on the crystal's structure and ground state.", "Another structure of this formula, one from Alexandria in space group R-3m too but with its atoms arranged differently, lies 17 meV per atom below the crystal."]}, "run_times": {"this_property": ["Our DFT code, r²SCAN+rVV10 single point with density of states (4 atoms, 13×13×13 k-mesh, 23×23×23 k-mesh for the density of states): 16 s on 16 vCPUs (AMD EPYC)."]}}